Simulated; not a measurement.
{"formula": "LiPrO2", "space_group": "P2_1/c", "property": "relaxed structure and formation energy", "method": {"name": "r²SCAN", "program": "our DFT code", "known_error": "On compounds of trivalent lanthanides with 4f in the core in our tests, it missed measured volumes by 1.5% and five formation enthalpies by 0.1 eV per atom on average. Its competing phases and elements may have used any of our builds. Put on one zero, their energies agreed within 0.13 meV per atom in nine of ten, but about one magnetic run in fifty ended in another state."}, "notes": ["A learned potential took the relaxation's first steps, and DFT finished it. No distortion of lower symmetry was looked for, except any that an order of spins or orbitals brings, so the crystal may be unstable against one.", "The hull is built from a list of measured and predicted phases of these elements, in the same method. Most of those were relaxed by a learned potential and then loosely by DFT, which in a few left the potential's cell as it was.", "A label such as O1 counts that element's sites, in the structure's order.", "The formation energy is relative to bcc Li, double hcp Pr and O₂ molecules.", "Pr is calculated as trivalent, with its 4f electrons held in the core, so their moment and levels are left out. Its PAW file is pslibrary's, regenerated with an added f projector that was set by agreement with VASP.", "Holding 4f in the core leaves false steps in formation energy from one lanthanide to the next. In our tests against measurement, and relative to La₂O₃, the sesquioxides in plain r²SCAN are bound too weakly by 0.4 eV for each Pr, 0.25 for Nd and 0.1 for Sm, and too strongly by up to 0.1 for Tb to Er and 0.2 for Tm. Gd's and Lu's, with 4f in the valence, are 0.15 and 0.2 too weak on that scale. The steps are smaller in alloys. The energy above the hull mostly cancels these steps. A frozen 4f shell overstates the lanthanides' contraction. In our r²SCAN tests against measured cells, insulators' volumes were typically 2% too large with Pr or Nd and 1 to 2% too small with Dy to Tm, against 0.5% too large with Y, La or Lu. Pr's filled 4f level can really lie above the anions' bands, and narrow the gap greatly. Pr₂O₃'s measured optical gap is 3.9 eV (quoted by Boust et al., arXiv:2110.00400), while in our test HSE06 gave 5.3 with Pr's 4f shell frozen.", "The gap in r²SCAN is usually too narrow, unless a real 4f level lies inside it."], "structure": {"cell": {"a": 5.813, "b": 6.146, "c": 5.827, "beta": 102.26}, "sites": [["Li", "4e", 0.1638, 0.1418, 0.1888], ["Pr", "4e", 0.2989, 0.57, 0.1984], ["O", "4e", 0.0733, 0.6305, 0.7961], ["O", "4e", 0.4084, 0.2386, 0.9838]], "relaxed_in": "r²SCAN", "before_relaxation": {"source": "a calculated one from the Materials Project", "space_group": "P2_1/c", "cell": {"a": 5.804, "b": 6.133, "c": 5.814, "beta": 102.32}, "sites": [["Li", "4e", 0.1644, 0.1418, 0.1903], ["Pr", "4e", 0.2987, 0.5699, 0.1986], ["O", "4e", 0.0732, 0.631, 0.7964], ["O", "4e", 0.4082, 0.2389, 0.9835]]}}, "values": {"formation_energy_eV_per_atom": -2.968, "energy_above_hull_meV_per_atom": 0, "band_gap_eV": 3.99, "gap_is_direct": false, "least_direct_gap_eV": 4.28, "density_g_per_cm3": 5.87, "volume_Å3_per_atom": 12.71, "magnetic_order_without_4f_moments": "none", "dimensions_of_bonding": 3, "is_polar": false, "nearest_neighbours_Å": {"Li–O": 1.9, "Pr–O": 2.4}, "neighbours": {"Li": "4 O at 1.90 to 2.13 Å [LiO₄, with angles of 87 to 134°]", "Pr": "7 O at 2.40 to 2.54 Å", "O1": "2 Li at 1.90 and 1.98 Å (152° apart) and 3 Pr (1 at 2.40, 1 at 2.46 and 1 at 2.50 Å)", "O2": "2 Li at 2.12 and 2.13 Å (98° apart) and 4 Pr at 2.46 to 2.54 Å"}, "shortest_distances_of_other_pairs_Å": {"Li–Pr": 2.74, "Li–Li": 3.12, "Pr–Pr": 3.66}, "lowest_mixture_of_other_formulas": [{"formula": "Pr2O3", "space_group": "Ia-3", "share_of_atoms": 0.625, "formation_energy_eV_per_atom": -3.548, "structure_is_from": "the Materials Project"}, {"formula": "Li2O", "space_group": "Fm-3m", "share_of_atoms": 0.375, "formation_energy_eV_per_atom": -1.982, "structure_is_from": "the Materials Project"}], "energy_above_that_mixture_meV_per_atom": -7}, "notes_on_the_results": {"notes": ["Through its 4 O, Li shares a face with 1 Pr, edges with 3 Pr, and corners with 4 Li (Li–O–Li 98 to 152°) and 5 Pr. Through its 7 O, Pr shares a face with 1 Li, edges with 3 Li and 7 Pr, and corners with 5 Li and 4 Pr.", "Learned potentials relaxed some other structures of this formula and put them higher, and DFT didn't calculate them, so one may still be lower. The nearest are in space groups Pnma and I4_1/amd, and are estimated to lie about 30 and 120 meV per atom higher.", "The relaxed crystal is itself among the listed phases, one from the Materials Project, and the Materials Project or the COD lists a sample in its space group.", "No moments survive from a start with parallel spins.", "The band gap is indirect, from Γ to the zone-boundary point k = (0.5, 0, 0). The least direct gap lies at the zone-boundary point k = (0.5, 0, 0). Here k is in the reciprocal axes of the conventional cell."]}, "run_times": {"relaxation_and_ground_state": ["The learned potential PET-OMat, first guess at the structure, which DFT may not use (16 atoms): 13 s on 4 vCPUs (AMD EPYC).", "Our DFT code, r²SCAN single point (16 atoms, 48 k-points, spin-polarised): 14 s on 4 vCPUs (AMD EPYC).", "Our DFT code, r²SCAN single point (16 atoms, 200 k-points): 8 s on 16 vCPUs (AMD EPYC).", "Our DFT code, r²SCAN relaxation (16 atoms, 48 k-points, 7 steps): 8 s on 16 vCPUs (AMD EPYC).", "Our DFT code, r²SCAN single point with band energies (16 atoms, 48 k-points, bands at 124 k-points): 9 s on 16 vCPUs (AMD EPYC).", "Our DFT code, r²SCAN single point with band energies (16 atoms, 48 k-points, bands at 40 k-points): 16 s on 4 vCPUs (AMD EPYC).", "Together these used 9.5 vCPU-minutes."]}}